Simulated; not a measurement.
{"formula": "CdTe", "space_group": "F-43m", "property": "the optical frequencies, with the atoms that move in each", "method": {"name": "lattice dynamics at Γ, starting from the crystal as relaxed in optB88-vdW", "program": "VASP 6.6.1", "run_in": "optB88-vdW", "as_run": ["VASP calculated the vibrations at Γ from displacements in optB88-vdW, for the relaxed crystal."], "in_general": "The harmonic frequencies at the zone centre of the primitive cell are calculated in the ground state's own method and magnetic order, for a metal or an insulator. They leave out the longitudinal shift, anharmonicity and the rest of the zone, so they can't show that a crystal is stable. Against 15 or more crystals' measurements, r²SCAN's and HSE06's highest frequency was typically 2 or 3% off, more if soft. Our DFT code gives the force constants, or VASP the forces on displaced atoms, from which our own scripts take them. The scripts impose the crystal's symmetry and the acoustic sum rule, and find the modes."}, "notes": ["VASP calculated the vibrations at Γ from displacements in optB88-vdW, for the relaxed crystal."], "values": {"lowest_optical_vibration_at_Γ_in_cm⁻¹": 135, "highest_vibration_at_Γ_without_the_longitudinal_shift_in_cm⁻¹": 135}, "structure": {"cell": {"a": 6.586}, "sites": [["Cd", "4a", 0, 0, 0], ["Te", "4c", 0.25, 0.25, 0.25]], "relaxed_in": "optB88-vdW", "starting_structure": "a measured one from the Crystallography Open Database"}, "notes_on_the_results": {"notes": ["Optical vibrations at Γ in cm⁻¹: 135 (×3). Its kinetic energy is 53% Cd and 47% Te. In a polar crystal these are the transverse frequencies.", "Each element's frequency in cm⁻¹, if one of its atoms moved in every primitive cell, all in step, with the other atoms held, as a root mean square over sites and directions: Cd 98 and Te 92. The root mean square of all the frequencies at Γ, with the three acoustic ones as zero, is 95 cm⁻¹."]}, "run_times": {"this_calculation": ["VASP, optB88-vdW forces in one displaced cell for Γ phonons, 2 runs (2 atoms, 8×8×8 k-mesh): 30 to 39 s each on 16 vCPUs."]}}